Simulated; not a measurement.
{"formula": "La2Hf2O7", "space_group": "P2_1", "property": "Bader charges", "method": {"name": "r²SCAN, with Bader's analysis of the density", "program": "our DFT code", "known_error": "In our tests on over 100 crystals, our DFT code's and VASP's mean charges of an element differed by 0.01 e in the median, and by about 0.3 e at most, in perchlorates, where our DFT code's match a calculation with all the electrons."}, "notes": ["Sites are numbered by element in the order of the structure's list, and are given only where an element's atoms differ by 0.05 e or more.", "A Bader charge is not an oxidation state: in a salt it's usually smaller, and in an alloy it also counts how the atoms share the space.", "Our own script averages the atoms' charges, and gives any maximum of the density on a bond between two like atoms of a non-metal or metalloid to those atoms.", "The values leave out spin–orbit coupling.", "The remaining notes are on the crystal's structure and ground state.", "The gap in r²SCAN is typically 20 to 30% too narrow, by our tests."], "values": {"mean_charges_e": {"La": 2.18, "Hf": 2.67, "O": -1.39}, "charges_of_unlike_sites_e": {"La1": 2.19, "La2": 2.15, "La3": 2.15, "La4": 2.22, "O1": -1.39, "O2": -1.41, "O3": -1.38, "O4": -1.38, "O5": -1.37, "O6": -1.4, "O7": -1.39, "O8": -1.39, "O9": -1.4, "O10": -1.35, "O11": -1.38, "O12": -1.39, "O13": -1.41, "O14": -1.37}, "mean_basin_volumes_Å3": {"La": 18.5, "Hf": 10.1, "O": 14.2}}, "structure": {"cell": {"a": 8.038, "b": 5.726, "c": 13.765, "beta": 98.4}, "sites": [["La", "2a", 0.1425, 0, 0.069], ["La", "2a", 0.2278, 0.4459, 0.4052], ["La", "2a", 0.2815, 0.9353, 0.6204], ["La", "2a", 0.3566, 0.441, 0.9014], ["Hf", "2a", 0.0294, 0.4462, 0.6141], ["Hf", "2a", 0.0769, 0.9481, 0.8173], ["Hf", "2a", 0.4163, 0.4544, 0.1792], ["Hf", "2a", 0.4729, 0.9464, 0.3836], ["O", "2a", 0.0165, 0.1322, 0.6816], ["O", "2a", 0.0485, 0.7262, 0.5167], ["O", "2a", 0.0852, 0.2183, 0.9137], ["O", "2a", 0.1184, 0.6634, 0.7219], ["O", "2a", 0.1283, 0.7259, 0.9295], ["O", "2a", 0.1753, 0.3622, 0.1986], ["O", "2a", 0.2245, 0.0196, 0.3953], ["O", "2a", 0.2712, 0.3574, 0.5849], ["O", "2a", 0.3255, 0.0446, 0.802], ["O", "2a", 0.3774, 0.7514, 0.1067], ["O", "2a", 0.4078, 0.2444, 0.0595], ["O", "2a", 0.4293, 0.6257, 0.3206], ["O", "2a", 0.461, 0.7261, 0.5182], ["O", "2a", 0.4924, 0.6596, 0.7255]], "relaxed_in": "r²SCAN", "starting_structure": "a calculated one from the Materials Project"}, "ground_state": {"method": "r²SCAN", "program": "our DFT code", "energy_above_hull_meV_per_atom": 40, "magnetic_order": "none"}, "notes_on_the_results": {"notes": ["The remaining notes are on the crystal's structure and ground state.", "The crystal lies 40 meV per atom above another structure of this formula, one from the Materials Project in space group Fd-3m."]}, "run_times": {"this_property": ["Our DFT code, r²SCAN single point with Bader charges (44 atoms, 72 k-points): 69 s on 16 vCPUs (AMD EPYC)."]}}